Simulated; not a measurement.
{"material": "RhB", "structure_type": "space group P6_3/mmc", "space_group": "P6_3/mmc (194)", "method": "Plane-wave PAW DFT, on a perfect, fully ordered crystal. r²SCAN, PBEsol and RPBE each relaxed it at 0 K within its space group, and searched its primitive cell for a lower electronic or magnetic state. Each keeps its own lattice. The main method is r²SCAN, whose lattice and moments any further method takes, with no such search. Spin–orbit coupling is left out unless it's named. Each film or square line is a flawless single crystal at 295 K, with the bulk's bands, and with walls that are assumed to scatter every electron diffusely. Grain boundaries, liners, surface states and confinement are left out, so the narrowest widths only show that model's limit. It's solved in the relaxation-time approximation, in which each state takes the transport time of the nearest patch of the Fermi surface in the bulk's full Boltzmann solution for scattering by phonons. A mean is over 192 evenly spread orientations, as for long grains in series.", "lab_check": "This model passed its lab check on elemental metals' films. With diffuse faces the main method differed from 16 measured rises in resistivity of thin single-crystal films, of 6 elemental metals and nearly all from one laboratory, by 39% on average (12 too low), where our limit for passing is 50%, and gave about half of the one magnet's. It differed from 12 less certain values by a factor of 1.5 on average. An earlier study of this model missed a stricter limit on more films. Lines are unchecked. No compound has a firm check.", "conventional_cell_by_method": {"r²SCAN": {"a_A": 3.3615, "c_A": 4.1271}, "PBEsol": {"a_A": 3.3562, "c_A": 4.085}, "RPBE": {"a_A": 3.3929, "c_A": 4.1726}}, "primitive_cell_in_r²SCAN": {"vectors_A": [[3.3615, 0.0, 0.0], [-1.6808, 2.9112, 0.0], [0.0, 0.0, 4.1271]], "fractional_sites": [["Rh", 0.3333, 0.6667, 0.25], ["Rh", 0.6667, 0.3333, 0.75], ["B", 0.0, 0.0, 0.0], ["B", 0.0, 0.0, 0.5]]}, "largest_difference_from_a_fuller_solution_on_the_Cartesian_axes_at_5_to_20_nm_percent": {"r²SCAN": 0.6, "PBEsol": 0.5, "RPBE": 0.7, "r²SCAN with spin–orbit coupling": 0.7}, "widths_nm": [2, 3, 4, 5, 7, 10, 15, 20, 30, 50], "mean_resistivity_uohm_cm": {"r²SCAN": {"bulk": 7.59, "film": [44.4, 33.8, 28.1, 24.5, 20.2, 16.7, 13.8, 12.3, 10.7, 9.41], "line": [102.0, 71.0, 55.5, 46.0, 35.2, 26.9, 20.5, 17.2, 13.9, 11.2]}, "PBEsol": {"bulk": 7.59, "film": [43.6, 33.2, 27.7, 24.1, 19.9, 16.5, 13.7, 12.2, 10.6, 9.35], "line": [99.5, 69.4, 54.2, 45.0, 34.4, 26.4, 20.1, 16.9, 13.7, 11.1]}, "RPBE": {"bulk": 8.48, "film": [46.0, 35.2, 29.4, 25.7, 21.3, 17.7, 14.8, 13.2, 11.6, 10.3], "line": [103.0, 72.2, 56.6, 47.1, 36.2, 27.9, 21.4, 18.0, 14.7, 12.1]}, "r²SCAN with spin–orbit coupling": {"bulk": 7.66, "film": [44.5, 33.9, 28.2, 24.6, 20.3, 16.8, 13.9, 12.4, 10.8, 9.48], "line": [102.0, 71.1, 55.5, 46.1, 35.2, 27.0, 20.5, 17.2, 13.9, 11.3]}}, "least_and_most_of_the_orientations_tried_in_r²SCAN_uohm_cm": {"film": {"5 nm": [14.0, 29.4], "10 nm": [10.2, 19.4], "20 nm": [8.05, 14.1]}, "line": {"5 nm": [23.9, 53.9], "10 nm": [15.1, 31.0], "20 nm": [10.4, 19.5]}}, "by_top_face_in_r²SCAN_uohm_cm": {"(0001), with the current along [11-20]": {"film": {"5 nm": 24.5, "10 nm": 17.5, "20 nm": 13.4}, "line": {"5 nm": 48.8, "10 nm": 29.3, "20 nm": 19.0}}, "(0001), with the current at right angles to [11-20]": {"film": {"5 nm": 24.5, "10 nm": 17.5, "20 nm": 13.4}, "line": {"5 nm": 51.6, "10 nm": 30.3, "20 nm": 19.4}}, "(10-10), with the current along [-12-10]": {"film": {"5 nm": 24.5, "10 nm": 17.8, "20 nm": 13.6}, "line": {"5 nm": 48.8, "10 nm": 29.3, "20 nm": 19.0}}, "(10-10), with the current at right angles to [-12-10]": {"film": {"5 nm": 14.0, "10 nm": 10.2, "20 nm": 8.05}, "line": {"5 nm": 23.9, "10 nm": 15.1, "20 nm": 10.4}}, "(11-20), with the current along [0001]": {"film": {"5 nm": 14.5, "10 nm": 10.4, "20 nm": 8.12}, "line": {"5 nm": 23.9, "10 nm": 15.1, "20 nm": 10.4}}, "(11-20), with the current at right angles to [0001]": {"film": {"5 nm": 28.7, "10 nm": 19.3, "20 nm": 14.1}, "line": {"5 nm": 51.6, "10 nm": 30.3, "20 nm": 19.4}}, "(10-11), with the current along [-12-10]": {"film": {"5 nm": 28.3, "10 nm": 19.2, "20 nm": 14.1}, "line": {"5 nm": 49.2, "10 nm": 29.5, "20 nm": 19.2}}, "(10-11), with the current at right angles to [-12-10]": {"film": {"5 nm": 22.9, "10 nm": 15.3, "20 nm": 11.0}, "line": {"5 nm": 38.8, "10 nm": 22.7, "20 nm": 14.5}}}, "mean_resistivity_of_a_10_nm_line": {"range_across_methods_as_percent_of_their_mean": 5.4, "over_copper's_in_the_same_functional": {"r²SCAN": 3.32, "PBEsol": 3.29, "RPBE": 3.21, "r²SCAN with spin–orbit coupling": 3.32}}, "mean_resistivity_of_a_5_nm_line": {"range_across_methods_as_percent_of_their_mean": 4.5, "over_copper's_in_the_same_functional": {"r²SCAN": 3.17, "PBEsol": 3.14, "RPBE": 3.05, "r²SCAN with spin–orbit coupling": 3.18}}, "run_times": ["r²SCAN relaxation of the crystal, with a search for lower electronic states, in the DFT code (4 atoms): 23 s on 32 vCPUs (AMD EPYC).", "PBEsol relaxation of the crystal, with a search for lower electronic states, in the DFT code (4 atoms): 17 s on 32 vCPUs (AMD EPYC).", "RPBE relaxation of the crystal, with a search for lower electronic states, in the DFT code (4 atoms): 23 s on 32 vCPUs (AMD EPYC).", "r²SCAN phonons and phonon-limited resistivity, in the DFT code (4 atoms): 561 s on 32 vCPUs (AMD EPYC 9755).", "PBEsol phonons and phonon-limited resistivity, in the DFT code (4 atoms): 203 s on 32 vCPUs (AMD EPYC).", "RPBE phonons and phonon-limited resistivity, in the DFT code (4 atoms): 209 s on 32 vCPUs (AMD EPYC).", "r²SCAN with spin–orbit coupling phonons and phonon-limited resistivity, in the DFT code (4 atoms): 1,855 s on 32 vCPUs (Intel Xeon)."]}